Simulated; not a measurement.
{"series": "CH2C(CH)NH2*, on the clean faces of conductors", "what_changes": "the face", "about": "These values are gathered from the members' own records, and the series may have further members that aren't given here. A pair of members is compared in the methods that have both. The methods disagree on it if two put it in opposite orders, each by more than any stated margin, and it's otherwise too close to tell if one is within that margin. Signs are counted likewise. A percentage is null where the mean size is within the margin. Agreement between methods doesn't show that they're right.", "quantities": [{"quantity": "the energy of 3 CH4(g) + NH3(g) → CH2C(CH)NH2* + 5 H2(g), in eV", "methods_and_checks": ["Plane-wave PAW DFT. rev-vdW-DF2 made the structures and vibrations, from starts that learned potentials proposed, and r²SCAN+rVV10, optB88-vdW and RPBE are single points on those structures. optB88-vdW is close kin to rev-vdW-DF2, so their agreement shows little, and RPBE has no dispersion, so it binds large fragments too weakly. A star marks what is adsorbed. Each fragment is alone in its cell on a clean face, where a film that grows is crowded and rough. Energies are electronic, with no zero-point energy unless they say so. Against 9 binding energies of H, O and small molecules on Ru, Rh and Ir, derived from measurements, the mean absolute error was 0.33 eV (29% of the mean size) in rev-vdW-DF2, 0.49 (43%) in r²SCAN+rVV10, 0.33 (29%) in optB88-vdW and 0.29 (25%) in RPBE. In rev-vdW-DF2, all of them were too strong. RPBE's error is mostly that of NH₃ and two alkanes, which it binds too weakly or not at all. In rev-vdW-DF2, 7 differences between them of over 0.2 eV (0.61 on average) were 25% off, and 100% had the right sign. So rev-vdW-DF2 missed our pass mark (0.2 eV and 25%, with differences under 50% off and 85% right in sign). Trends between faces are barely tested. No measured case had a halogen, a precursor or a large ligand, or was on Mo or a compound."], "members": [{"member": "β-Mo₂N(001)", "note": "It had the program's warning on its electronic state: density in vacuum.", "rev-vdW-DF2": 1.36, "r²SCAN+rVV10": 1.64, "optB88-vdW": 1.4, "RPBE": 3.18}, {"member": "θ-CuAl₂(101)", "note": "It moves an atom of the slab by 1.0 Å, so it doesn't simply lie on the face as that was cut.", "rev-vdW-DF2": 3.14, "r²SCAN+rVV10": 3.43, "optB88-vdW": 3.08, "RPBE": 4.28}], "agreement": {"margin": 0.05, "all methods but RPBE": {"on_each_member's_sign": {"agree": 2, "disagree": 0}, "on_each_pair's_order": {"agree": 1, "disagree": 0}}, "all methods": {"on_each_member's_sign": {"agree": 2, "disagree": 0}, "on_each_pair's_order": {"agree": 1, "disagree": 0}}, "r²SCAN+rVV10 against rev-vdW-DF2": {"on_each_member's_sign": {"agree": 2, "disagree": 0}, "on_each_pair's_order": {"agree": 1, "disagree": 0}, "mean_difference": 0.285, "mean_absolute_difference_as_percent_of_the_mean_size": 12.7, "mean_absolute_difference_in_changes_between_members_as_percent_of_their_mean_size": 0.6}, "optB88-vdW against rev-vdW-DF2": {"on_each_member's_sign": {"agree": 2, "disagree": 0}, "on_each_pair's_order": {"agree": 1, "disagree": 0}, "mean_difference": -0.01, "mean_absolute_difference_as_percent_of_the_mean_size": 2.2, "mean_absolute_difference_in_changes_between_members_as_percent_of_their_mean_size": 5.6}, "RPBE against rev-vdW-DF2": {"on_each_member's_sign": {"agree": 2, "disagree": 0}, "on_each_pair's_order": {"agree": 1, "disagree": 0}, "mean_difference": 1.48, "mean_absolute_difference_as_percent_of_the_mean_size": 65.8, "mean_absolute_difference_in_changes_between_members_as_percent_of_their_mean_size": 38.2}}}]}